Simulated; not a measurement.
{"formula": "Y4Ta2Si3C3", "space_group": "C2/c", "property": "electric field gradients and quadrupole couplings", "method": {"name": "r²SCAN", "program": "dft", "known_error": "In our tests on 74 crystals, 83 quadrupole couplings of various elements lay typically 10% from the measured ones, and within 25% four times in five, though small ones can be far off."}, "notes": ["The gradients are for atoms at rest. Vzz is the tensor's principal value of largest size. A coupling is the size of eQVzz/h, for the isotope's tabulated quadrupole moment Q (Stone, IAEA, INDC(NDS)-0833, 2021). A site's number counts its element's sites in the structure's order.", "Spin–orbit coupling is left out, which can move the gradients at and beside Ta. In our tests it moved some heavy elements' by next to nothing, and Bi's in Bi₂Se₃ by over half."], "caution": "Some of these results are doubtful; see the notes after them.", "structure": {"cell": {"a": 10.295, "b": 5.988, "c": 14.087, "beta": 104.82}, "sites": [["Y", "8f", 0.1193, 0.0737, 0.1052], ["Y", "8f", 0.2083, 0.0896, 0.3949], ["Ta", "8f", 0.0624, 0.4112, 0.9234], ["Si", "4e", 0, 0.8225, 0.25], ["Si", "8f", 0.1192, 0.4679, 0.2479], ["C", "4c", 0.25, 0.25, 0], ["C", "8f", 0.0747, 0.2764, 0.5003]], "relaxed_in": "r²SCAN", "starting_structure": "a calculated one from the Open Quantum Materials Database"}, "values": {"sites": {"Y1": {"Vzz_1e21_V_per_m2": 2.75, "asymmetry": 0.98}, "Y2": {"Vzz_1e21_V_per_m2": 2.55, "asymmetry": 0.8}, "Ta": {"Vzz_1e21_V_per_m2": 10.1, "asymmetry": 0.21, "Vzz_axis": "at 72° to its shortest bond (to C)", "isotope": "181Ta", "quadrupole_coupling_size_MHz": 773, "highest_NQR_line_MHz": 165}, "Si1": {"Vzz_1e21_V_per_m2": -4.98, "asymmetry": 0.45}, "Si2": {"Vzz_1e21_V_per_m2": -5.11, "asymmetry": 0.37}, "C1": {"Vzz_1e21_V_per_m2": -0.99, "asymmetry": 0.05}, "C2": {"Vzz_1e21_V_per_m2": 0.7, "asymmetry": 0.41}}}, "ground_state": {"method": "r²SCAN", "program": "dft", "energy_above_hull_meV_per_atom": 95, "magnetic_order": "none"}, "notes_on_the_results": {"notes": ["By Löwdin's projections, Ta's d orbitals hold 3.83 electrons, and dxy + dx²−y² − (dxz + dyz)/2 − dz² is +0.08, with z along the axis of Vzz. These counts move charge from anions to cations, so they compare only between sites with like neighbours, and to about 0.03 electron. A positive imbalance makes Vzz more positive, but uneven p orbitals, which aren't counted, often outweigh it.", "At Y1, Y2, Si1, Si2, C1 and C2, a coarser mesh of k-points may change the gradient by up to a quarter, or by 0.04 × 10²¹ V/m² where it is small.", "Where the asymmetry is near 1, Vzz's sign and axis say little."]}, "run_times": {"this_property": ["r²SCAN single point with electric field gradients, 2 runs (24 atoms): 18 s (484 k-points) and 29 s (243 k-points) on 16 vCPUs.", "r²SCAN single point (24 atoms, 243 k-points): 39 s on 16 vCPUs (Intel Xeon).", "Together these used 23 vCPU-minutes."]}}